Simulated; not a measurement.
{"conductor": "ZrN (rock salt)", "boundary": "Σ3 (22-1)/(001)[1-10] asymmetric tilt boundary", "disorientation_deg": 60.0, "series": ["The resistance of grain boundaries in ZrN (rock salt): the misorientation of the (111) twin, on other planes through [1-10]", "The resistance of the Σ3 (22-1)/(001)[1-10] asymmetric tilt boundary in cubic conductors"], "method": "Landauer transmission at zero bias between two semi-infinite perfect crystals, from plane-wave PAW DFT in our DFT code, in r²SCAN, PBEsol and LAK (the meta-GGA of Lebeda, Aschebrock and Kümmel), all on one structure. The junction's potential comes from a slab of 264 atoms, with about 15 Å or more of each crystal, k-points that span 57 Å or more, Fermi–Dirac occupations at 300 K and no search for lower electronic states. Each crystal's potential comes from a bulk run of its own. The plane waves fade out smoothly around 510 eV in r²SCAN, 480 eV in PBEsol and 570 eV in LAK. The conductance per area, G, is averaged over the electrons' energies at 300 K, with the atoms at rest, and is summed over 206 inequivalent k-points in r²SCAN, which the program refined. With G₁ and G₂ the perfect crystals' ballistic conductances, the specific resistance is 1/G − (1/G₁ + 1/G₂)/2, a formula that takes the arriving electrons' directions to be randomised. 1 fΩ m² is 10⁻¹⁵ Ω m². In r²SCAN, PBEsol and LAK we left out the program's second self-consistent run, at 300 K and on refined k-points.", "structure_found_by": "The clean boundary is flat, ordered and at 0 K. 3,345 trials on interatomic potentials, ranked by the learned potential PET-MAD, proposed its forms, at the crystal's own composition. r²SCAN relaxed the best in a periodic bicrystal, whose boundaries are about 13 Å apart, and this is the lowest that ended soundly, or the simplest that ties with it. It was then set between two perfect crystals at r²SCAN's lattice, which were held at the offset of that bicrystal's grains, and r²SCAN relaxed the 20 Å between them again, in a slab with about 7 Å or more of each.", "tests": "On 15 ordered grain boundaries in 11 conductors, 25 Å of each crystal in the slab changed the resistance by at most 0.5%. Relaxing a region about 10 Å thicker around each of those boundaries changed its resistance by at most 2%. As a second code, SIESTA with TBtrans repeated 200 of our smaller ordered boundaries in PBEsol, on the same structures and by the same formula. Of those, 95 had a guest, and 183 were drawn at random. It gave no result on 2 more. Our DFT code's whole resistance differed from SIESTA's by a median 1.3%, and by at most 20%.", "lab_check": "We found no usable measurement of the resistance of a boundary or fault in such a compound. On elemental metals' clean boundaries this method missed its lab check, as in earlier studies, since real polycrystals resisted up to several times as much.", "doubts": ["Some of these results are doubtful; see the notes after them."], "results": {"r²SCAN": {"specific_resistance_fOhm_m2": 2.08, "conductance_per_fOhm_m2": 0.3352, "perfect_crystal's_ballistic_conductance_per_fOhm_m2": {"lower grain": 1.15, "upper grain": 1.06}, "percent_of_channels_reflected": {"lower grain": 70.9, "upper grain": 68.2}, "percent_that_must_reflect_for_want_of_a_channel_at_the_same_wavevector_of_this_cell": {"lower grain": 12.0, "upper grain": 4.0}, "program's_estimate_of_the_k_sum's_error_in_the_conductance_percent": 0.6}, "PBEsol": {"specific_resistance_fOhm_m2": 1.95, "conductance_per_fOhm_m2": 0.3501, "perfect_crystal's_ballistic_conductance_per_fOhm_m2": {"lower grain": 1.16, "upper grain": 1.05}, "percent_of_channels_reflected": {"lower grain": 69.7, "upper grain": 66.7}, "percent_that_must_reflect_for_want_of_a_channel_at_the_same_wavevector_of_this_cell": {"lower grain": 13.0, "upper grain": 4.0}, "program's_estimate_of_the_k_sum's_error_in_the_conductance_percent": 0.5}, "LAK": {"specific_resistance_fOhm_m2": 2.14, "conductance_per_fOhm_m2": 0.3282, "perfect_crystal's_ballistic_conductance_per_fOhm_m2": {"lower grain": 1.15, "upper grain": 1.06}, "percent_of_channels_reflected": {"lower grain": 71.5, "upper grain": 68.9}, "percent_that_must_reflect_for_want_of_a_channel_at_the_same_wavevector_of_this_cell": {"lower grain": 12.0, "upper grain": 5.0}, "program's_estimate_of_the_k_sum's_error_in_the_conductance_percent": 0.5}}, "range_across_methods_as_percent_of_their_mean": 9.3, "resistivity_that_one_such_boundary_across_a_line_every_10_nm_would_add_uOhm_cm": {"r²SCAN": 20.8, "PBEsol": 19.5, "LAK": 21.4}, "copper_calculated_likewise": {"boundary": "Σ5 (210)[001] symmetric tilt boundary", "specific_resistance_fOhm_m2": {"r²SCAN": 0.142, "PBEsol": 0.14, "LAK": 0.146}, "this_boundary's_over_that": {"r²SCAN": 15, "PBEsol": 14, "LAK": 15}}, "the_boundary": {"about": "In r²SCAN, for the clean boundary in the periodic bicrystal. A bond joins unlike atoms within 2.87 Å. An atom is disturbed if its neighbours lie, as a root mean square, over a tenth of the shortest bond from their places in either grain.", "lattice_constants_A": [4.586, 4.586, 4.586], "energy_J_m2": 1.766, "excess_volume_A3_per_A2": 0.63, "repeat's_area_A2": 63.1, "the_boundary's_plane_is": "no mirror or glide plane", "disturbed_atoms_per_nm2": 63.4, "net_bonds_missing_per_nm2": 19.0, "shortest_distances_A": {"bicrystal": {"N–N": 2.79, "N–Zr": 2.15, "Zr–Zr": 3.05}, "bulk": {"N–N": 3.24, "N–Zr": 2.29, "Zr–Zr": 3.24}}}, "its_electrons": {"method": "r²SCAN", "percent_reflected_at_0.15_eV_below_the_Fermi_level_at_it_and_0.15_eV_above": [71, 70, 68], "least_and_most_Bader_charge_e": {"between_the_crystals": {"N": [-1.99, -1.8], "Zr": [1.47, 2.12]}, "in_the_lower_crystal": {"N": -1.98, "Zr": 1.98}}}, "structure": {"repeat_in_the_plane_A": [[6.4854, 0.0, 0.0], [0.0, 9.7281, 0.0]], "lower_crystal": {"fills_the_heights_below_A": 3.382, "vectors_A": [[-3.2427, 0.0, 0.0], [0.0, -9.7281, 0.0], [1.6214, -2.7023, 0.7643]], "atoms_A": [["Zr", 3.243, 8.107, 4.528], ["N", 3.243, 4.864, 6.821]]}, "atoms_between_A": [["N", 3.248, 5.946, 3.748], ["N", -0.005, 5.946, 3.748], ["Zr", 1.621, 1.084, 3.763], ["Zr", 4.864, 1.085, 3.768], ["N", 4.864, 3.238, 4.533], ["N", 1.621, 3.24, 4.532], ["Zr", 3.241, 8.111, 4.511], ["Zr", 0.001, 8.111, 4.511], ["N", -0.005, 0.548, 5.293], ["N", 3.248, 0.548, 5.293], ["Zr", 4.864, 5.398, 5.279], ["Zr", 1.621, 5.41, 5.256], ["N", 1.621, 7.567, 6.053], ["N", 4.864, 7.568, 6.053], ["Zr", 0.004, 2.705, 6.062], ["Zr", 3.238, 2.705, 6.062], ["Zr", 1.621, 0.011, 6.8], ["N", 3.26, 4.851, 6.825], ["N", -0.017, 4.851, 6.825], ["Zr", 4.864, 0.004, 6.817], ["Zr", 3.238, 7.008, 7.558], ["Zr", 0.004, 7.008, 7.558], ["N", 4.864, 2.157, 7.591], ["N", 1.621, 2.159, 7.615], ["N", 0.0, 9.193, 8.341], ["N", 3.243, 9.193, 8.341], ["Zr", 1.621, 4.342, 8.323], ["Zr", 4.864, 4.285, 8.44], ["N", 4.864, 6.458, 9.045], ["N", 1.621, 6.488, 9.049], ["Zr", 3.254, 1.684, 9.171], ["Zr", 6.474, 1.684, 9.171], ["Zr", 4.864, 8.574, 9.847], ["Zr", 1.621, 8.647, 9.865], ["N", 3.189, 3.779, 9.855], ["N", 0.054, 3.779, 9.855], ["Zr", 0.001, 5.912, 10.592], ["Zr", 3.242, 5.912, 10.592], ["N", 4.864, 0.953, 10.61], ["N", 1.621, 1.141, 10.693], ["N", 0.003, 8.13, 11.312], ["N", 3.239, 8.13, 11.312], ["Zr", 1.621, 3.198, 11.545], ["Zr", 6.388, 0.564, 12.137], ["Zr", 3.34, 0.564, 12.137], ["Zr", 4.864, 4.052, 12.758], ["Zr", 1.621, 7.356, 12.784], ["Zr", 4.864, 7.461, 12.811], ["N", 3.28, 5.755, 12.812], ["N", 6.448, 5.755, 12.812], ["N", 3.238, 2.607, 12.848], ["N", 0.004, 2.607, 12.848], ["N", 4.864, 9.621, 13.577], ["N", 4.864, 4.123, 14.969], ["Zr", 0.014, 5.732, 14.97], ["Zr", 3.229, 5.732, 14.97], ["Zr", 0.094, 2.538, 15.0], ["Zr", 3.149, 2.538, 15.0], ["Zr", 6.475, 9.024, 15.078], ["Zr", 3.254, 9.024, 15.078], ["N", 1.621, 7.393, 15.095], ["N", 4.864, 7.282, 15.115], ["N", 1.621, 0.935, 15.151], ["N", 1.621, 4.108, 15.202], ["Zr", 4.864, 7.392, 17.346], ["Zr", 1.621, 7.367, 17.35], ["N", 0.0, 5.747, 17.367], ["N", 3.243, 5.747, 17.367], ["Zr", 4.864, 4.121, 17.349], ["N", 0.019, 8.988, 17.373], ["N", 3.224, 8.988, 17.373], ["N", 0.011, 2.53, 17.378], ["N", 3.232, 2.53, 17.378], ["Zr", 1.621, 0.888, 17.379], ["Zr", 4.864, 0.912, 17.423], ["Zr", 1.621, 4.114, 17.423], ["N", 4.864, 7.371, 19.644], ["N", 1.621, 0.889, 19.685], ["N", 4.864, 4.136, 19.641], ["Zr", -0.003, 8.994, 19.675], ["Zr", 3.246, 8.994, 19.675], ["Zr", -0.009, 5.756, 19.698], ["Zr", 3.252, 5.756, 19.698], ["Zr", -0.005, 2.509, 19.678], ["Zr", 3.248, 2.509, 19.678], ["N", 1.621, 7.373, 19.65], ["N", 4.864, 0.889, 19.692], ["N", 1.621, 4.141, 19.687], ["N", -0.002, 8.999, 21.978], ["N", 0.0, 2.509, 21.982], ["N", 0.002, 5.754, 21.987], ["N", 3.244, 8.999, 21.978], ["N", 3.243, 2.509, 21.982], ["N", 3.241, 5.754, 21.987], ["Zr", 4.864, 0.89, 21.965], ["Zr", 4.864, 4.135, 21.959], ["Zr", 4.864, 7.373, 21.952], ["Zr", 1.621, 0.888, 21.969], ["Zr", 1.621, 4.136, 21.958], ["Zr", 1.621, 7.371, 21.958]], "upper_crystal": {"fills_the_heights_above_A": 23.116, "vectors_A": [[3.2427, 0.0, 0.0], [0.0, 3.2427, 0.0], [-1.6214, -1.6214, 2.2929]], "atoms_A": [["Zr", 1.621, 13.86, 17.383], ["N", 1.621, 10.617, 19.676]]}}, "notes_on_the_results": {"doubts": ["Few or none of the search's random starts led straight to this form, so a lower one may well exist.", "In the transmission's longer slab r²SCAN leaves a force of 0.20 eV/Å on a relaxed atom."]}, "run_times": ["r²SCAN relaxation between two leads, in our DFT code (172 atoms): 178 s on 32 vCPUs (AMD EPYC).", "r²SCAN transmission in our DFT code (264 atoms): 158 s on one H100.", "PBEsol transmission in our DFT code (264 atoms): 143 s on one H100.", "LAK transmission in our DFT code (264 atoms): 193 s on one H100."]}